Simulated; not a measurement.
{"formula": "CuHF3", "space_group": "P2_1/c", "property": "refractive index and optical absorption", "method": {"name": "r²SCAN by independent particles, moved to HSE06's gap, without excitons, local fields, phonons or spin–orbit coupling", "program": "dft", "known_error": "We have no test on magnets, and in our tests on 54 other crystals with direct gaps over 1.2 eV, it missed the refractive index measured below the gap by 3% on average."}, "notes": ["The onsets share the error of HSE06's gap. In our tests on 44 magnetic insulators of 3d metals, HSE06 missed the measured gap, mostly an edge of absorption, by 0.7 eV on average, and was usually too wide.", "Coordinates of k are in the reciprocal axes of the conventional cell.", "The remaining notes are on the crystal's structure and ground state.", "r²SCAN can choose the wrong magnetic order, or give one to a crystal that really has none."], "caution": "Some of these results are doubtful; see the notes after them.", "values": {"refractive_index_at_long_wavelengths": 1.48, "electronic_permittivity": 2.2, "refractive_index_at_589_nm": 1.49, "refractive_index_at_589_nm_by_polarisation": {"along b": 1.45, "at 18° from a": 1.49, "at 15° from c": 1.54}, "birefringence_at_long_wavelengths": 0.074, "birefringence_at_589_nm": 0.083, "abbe_number": 54, "onset_of_direct_absorption_at_1_per_μm_eV": 5.09, "onset_above_band_gap_eV": 0.02, "onset_of_direct_absorption_at_10_per_μm_eV": 5.15, "direct_absorption_at_589_nm_per_μm": 0, "efficiency_of_an_ideal_solar_cell_0.5_μm_thick_by_direct_absorption_percent": 0.0}, "structure": {"cell": {"a": 5.351, "b": 5.634, "c": 6.898, "beta": 93.03}, "sites": [["Cu", "4e", 0.1046, 0.2422, 0.0958], ["H", "4e", 0.4079, 0.7334, 0.402], ["F", "4e", 0.094, 0.1049, 0.347], ["F", "4e", 0.2242, 0.6189, 0.4625], ["F", "4e", 0.446, 0.1671, 0.6518]], "relaxed_in": "r²SCAN", "starting_structure": "a calculated one from the Alexandria database"}, "ground_state": {"method": "r²SCAN", "program": "dft", "energy_above_hull_meV_per_atom": 25, "magnetic_order": "antiferromagnetic"}, "notes_on_the_results": {"notes": ["Every transition is moved up by 3.40 eV, which makes the least direct gap 5.09 eV, as in HSE06. That is also its band gap, to within 0.02 eV.", "The transition across r²SCAN's least direct gap, at the zone-boundary point k = (0, 0, 0.5), is weak: its Kane energy 2|p|²/m is 0.01 eV, as a mean over polarisations. That is summed over the 2 transitions within about 0.03 eV of the lowest. No transition at that point up to 3.0 eV higher has a mean Kane energy of 1 eV. But absorption is strong just above that gap, so the transition across the least direct gap doesn't describe the edge.", "The polarisations' onsets lie close together: their spread, from where one reaches 1 per μm to where all do, is 0.06 eV.", "Up to 12 eV, the mean ε₂, smoothed by 0.1 eV, has peaks of 0.63 at 5.2 eV, 1.3 at 6.3 eV and 1.7 at 8.9 eV.", "The shift exceeds the gap that it corrects, so the strength of the absorption near the edge is uncertain. Where that absorption is strong, the index is uncertain too, even at long wavelengths. In a magnet one shift for all transitions is crude, and those within an ion's own shell, which colour many such crystals, are missing.", "The remaining notes are on the crystal's structure and ground state.", "Without a U, the gap in r²SCAN of a compound with moments on an open d shell can be several times too narrow."]}, "run_times": {"this_property": ["HSE06 single point with band energies (20 atoms, 36 k-points, bands at 6 k-points, spin-polarised): 87 s on 16 vCPUs (Intel Xeon).", "r²SCAN single point with independent-particle optics (20 atoms, 200 k-points, 100-point k-mesh for the optics, 132 bands, k·p interpolation between the k-points, spin-polarised): 76 s on 16 vCPUs (Intel Xeon).", "r²SCAN single point with independent-particle optics (20 atoms, 200 k-points, 1 k-point for the optics, 27 empty bands, spin-polarised): 2.2 min on 16 vCPUs (Intel Xeon).", "Together these used 79 vCPU-minutes."]}}